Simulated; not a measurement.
{"series": "A film of wurtzite AlN (0001), at the polar bulk's lattice, between Ru(0001) electrodes", "what_changes": "the film's thickness", "about": "These values are gathered from the members' own records, and the series may have further members that aren't given here. A pair of members is compared in the methods that have both. The methods disagree on it if two put it in opposite orders, each by more than any stated margin, and it's otherwise too close to tell if one is within that margin. Signs are counted likewise. A percentage is null where the mean size is within the margin. Agreement between methods doesn't show that they're right.", "quantities": [{"quantity": "the electron barrier at the top electrode, with the polarisation pointing towards it, with HSE06's band edges, in eV", "methods_and_checks": ["Each is a shorted, periodic stack at 0 K, relaxed in r²SCAN+rVV10 in VASP from one domain, with interfaces that the learned potential PET-MAD proposed. The other methods are single points on that structure. The electrodes are strained onto the film, by amounts and in cells that can differ between members. An alloy is one ordered arrangement. A stack with an electrode of pure Fe, Co or Ni has collinear spin, and any other has no spin, even if it's magnetic. A barrier is the distance from the Fermi level to the film's band edge, extrapolated to its outermost cations along the straight line of the electrostatic potential at its middle's atoms, whose slope is the field. In a polar (001) fluorite that line is fitted with a tail from each face, which falls to 31% a plane, so its field is the one that the middle would have without the faces' distortions. The values with HSE06's edges are r²SCAN+rVV10's, moved by HSE06's shift of the edge in the film's bulk, so for one bulk their changes are r²SCAN+rVV10's own. These ideal interfaces miss our marks against measured ones, which are rough, oxidised and full of defects. Our 52 barriers with HSE06's edges are a mean of 0.6 eV (28%) off, counting three that we couldn't calculate as wholly wrong, and their changes between electrodes 0.47 eV (94%), with 71% of signs right. In GaN the Fermi level always came out too near the valence band, by up to 1.2 eV. In our own tests, HSE06 in the whole stack differed from its edges alone by a mean of 0.15 eV, and by up to 0.7 (25%). An electrode twice as thick moved two stacks' barriers by up to 0.07 eV (3%), and Quantum ESPRESSO matched VASP's PBEsol barriers to a mean of 0.01 eV (under 1%). Faces of nearly the same energy can have very different barriers, and the search can miss a lower one. Between HfO₂, Hf₀.₅Zr₀.₅O₂ and ZrO₂ on one electrode, beyond the usual shift between those films, 30% of the barriers differed by over 0.25 eV (14% of their mean), and the worst by 2.5 eV, which can reverse the change on switching. So such a difference may come from the face that was found, and not from the film or electrode."], "members": [{"member": "6 cation planes", "note": "It has doubts on the k-mesh.", "HSE06's edges on r²SCAN+rVV10's line-up": 3.29}, {"member": "8 cation planes", "note": "It has doubts on the k-mesh.", "HSE06's edges on r²SCAN+rVV10's line-up": 3.28}, {"member": "10 cation planes", "note": "It has doubts on the k-mesh.", "HSE06's edges on r²SCAN+rVV10's line-up": 3.3}, {"member": "12 cation planes", "note": "It has doubts on the k-mesh.", "HSE06's edges on r²SCAN+rVV10's line-up": 3.3}, {"member": "16 cation planes", "note": "It has doubts on the k-mesh.", "HSE06's edges on r²SCAN+rVV10's line-up": 3.27}]}, {"quantity": "the electron barrier at the top electrode, with the polarisation pointing towards it, in eV", "methods_and_checks": ["Each is a shorted, periodic stack at 0 K, relaxed in r²SCAN+rVV10 in VASP from one domain, with interfaces that the learned potential PET-MAD proposed. The other methods are single points on that structure. The electrodes are strained onto the film, by amounts and in cells that can differ between members. An alloy is one ordered arrangement. A stack with an electrode of pure Fe, Co or Ni has collinear spin, and any other has no spin, even if it's magnetic. A barrier is the distance from the Fermi level to the film's band edge, extrapolated to its outermost cations along the straight line of the electrostatic potential at its middle's atoms, whose slope is the field. In a polar (001) fluorite that line is fitted with a tail from each face, which falls to 31% a plane, so its field is the one that the middle would have without the faces' distortions. These ideal interfaces miss our marks against measured ones, which are rough, oxidised and full of defects. Our 52 barriers with HSE06's edges are a mean of 0.6 eV (28%) off, counting three that we couldn't calculate as wholly wrong, and their changes between electrodes 0.47 eV (94%), with 71% of signs right. In GaN the Fermi level always came out too near the valence band, by up to 1.2 eV. In our own tests, HSE06 in the whole stack differed from its edges alone by a mean of 0.15 eV, and by up to 0.7 (25%). An electrode twice as thick moved two stacks' barriers by up to 0.07 eV (3%), and Quantum ESPRESSO matched VASP's PBEsol barriers to a mean of 0.01 eV (under 1%). Faces of nearly the same energy can have very different barriers, and the search can miss a lower one. Between HfO₂, Hf₀.₅Zr₀.₅O₂ and ZrO₂ on one electrode, beyond the usual shift between those films, 30% of the barriers differed by over 0.25 eV (14% of their mean), and the worst by 2.5 eV, which can reverse the change on switching. So such a difference may come from the face that was found, and not from the film or electrode."], "members": [{"member": "6 cation planes", "note": "It has doubts on the k-mesh.", "r²SCAN+rVV10": 3.2, "PBEsol": 2.72, "LDA": 2.8, "RPBE": 2.8, "TASK": 4.02}, {"member": "8 cation planes", "note": "It has doubts on the k-mesh.", "r²SCAN+rVV10": 3.19, "PBEsol": 2.7, "LDA": 2.79, "RPBE": 2.79, "TASK": 4.01}, {"member": "10 cation planes", "note": "It has doubts on the k-mesh.", "r²SCAN+rVV10": 3.2, "PBEsol": 2.71, "LDA": 2.8, "RPBE": 2.8, "TASK": 4.03}, {"member": "12 cation planes", "note": "It has doubts on the k-mesh.", "r²SCAN+rVV10": 3.2, "PBEsol": 2.72, "LDA": 2.8, "RPBE": 2.8, "TASK": 4.03}, {"member": "16 cation planes", "note": "It has doubts on the k-mesh.", "r²SCAN+rVV10": 3.18, "PBEsol": 2.7, "LDA": 2.78, "RPBE": 2.78, "TASK": 4.0}], "agreement": {"margin": 0.05, "all methods": {"on_each_member's_sign": {"agree": 5, "disagree": 0}, "on_each_pair's_order": {"agree": 0, "disagree": 0, "too_close_to_tell": 10}}, "PBEsol against r²SCAN+rVV10": {"on_each_member's_sign": {"agree": 5, "disagree": 0}, "on_each_pair's_order": {"agree": 0, "disagree": 0, "too_close_to_tell": 10}, "mean_difference": -0.484, "mean_absolute_difference_as_percent_of_the_mean_size": 15.2, "mean_absolute_difference_in_changes_between_members_as_percent_of_their_mean_size": null}, "LDA against r²SCAN+rVV10": {"on_each_member's_sign": {"agree": 5, "disagree": 0}, "on_each_pair's_order": {"agree": 0, "disagree": 0, "too_close_to_tell": 10}, "mean_difference": -0.4, "mean_absolute_difference_as_percent_of_the_mean_size": 12.5, "mean_absolute_difference_in_changes_between_members_as_percent_of_their_mean_size": null}, "RPBE against r²SCAN+rVV10": {"on_each_member's_sign": {"agree": 5, "disagree": 0}, "on_each_pair's_order": {"agree": 0, "disagree": 0, "too_close_to_tell": 10}, "mean_difference": -0.4, "mean_absolute_difference_as_percent_of_the_mean_size": 12.5, "mean_absolute_difference_in_changes_between_members_as_percent_of_their_mean_size": null}, "TASK against r²SCAN+rVV10": {"on_each_member's_sign": {"agree": 5, "disagree": 0}, "on_each_pair's_order": {"agree": 0, "disagree": 0, "too_close_to_tell": 10}, "mean_difference": 0.824, "mean_absolute_difference_as_percent_of_the_mean_size": 25.8, "mean_absolute_difference_in_changes_between_members_as_percent_of_their_mean_size": null}}}, {"quantity": "the electron barrier at the top electrode, with the polarisation pointing away from it, with HSE06's band edges, in eV", "methods_and_checks": ["Each is a shorted, periodic stack at 0 K, relaxed in r²SCAN+rVV10 in VASP from one domain, with interfaces that the learned potential PET-MAD proposed. The other methods are single points on that structure. The electrodes are strained onto the film, by amounts and in cells that can differ between members. An alloy is one ordered arrangement. A stack with an electrode of pure Fe, Co or Ni has collinear spin, and any other has no spin, even if it's magnetic. A barrier is the distance from the Fermi level to the film's band edge, extrapolated to its outermost cations along the straight line of the electrostatic potential at its middle's atoms, whose slope is the field. In a polar (001) fluorite that line is fitted with a tail from each face, which falls to 31% a plane, so its field is the one that the middle would have without the faces' distortions. The values with HSE06's edges are r²SCAN+rVV10's, moved by HSE06's shift of the edge in the film's bulk, so for one bulk their changes are r²SCAN+rVV10's own. These ideal interfaces miss our marks against measured ones, which are rough, oxidised and full of defects. Our 52 barriers with HSE06's edges are a mean of 0.6 eV (28%) off, counting three that we couldn't calculate as wholly wrong, and their changes between electrodes 0.47 eV (94%), with 71% of signs right. In GaN the Fermi level always came out too near the valence band, by up to 1.2 eV. In our own tests, HSE06 in the whole stack differed from its edges alone by a mean of 0.15 eV, and by up to 0.7 (25%). An electrode twice as thick moved two stacks' barriers by up to 0.07 eV (3%), and Quantum ESPRESSO matched VASP's PBEsol barriers to a mean of 0.01 eV (under 1%). Faces of nearly the same energy can have very different barriers, and the search can miss a lower one. Between HfO₂, Hf₀.₅Zr₀.₅O₂ and ZrO₂ on one electrode, beyond the usual shift between those films, 30% of the barriers differed by over 0.25 eV (14% of their mean), and the worst by 2.5 eV, which can reverse the change on switching. So such a difference may come from the face that was found, and not from the film or electrode."], "members": [{"member": "6 cation planes", "note": "It has doubts on the k-mesh.", "HSE06's edges on r²SCAN+rVV10's line-up": 3.14}, {"member": "8 cation planes", "note": "It has doubts on the k-mesh.", "HSE06's edges on r²SCAN+rVV10's line-up": 3.13}, {"member": "10 cation planes", "note": "It has doubts on the k-mesh.", "HSE06's edges on r²SCAN+rVV10's line-up": 3.12}, {"member": "12 cation planes", "note": "It has doubts on the k-mesh.", "HSE06's edges on r²SCAN+rVV10's line-up": 3.13}, {"member": "16 cation planes", "note": "It has doubts on the k-mesh.", "HSE06's edges on r²SCAN+rVV10's line-up": 3.15}]}, {"quantity": "the electron barrier at the top electrode, with the polarisation pointing away from it, in eV", "methods_and_checks": ["Each is a shorted, periodic stack at 0 K, relaxed in r²SCAN+rVV10 in VASP from one domain, with interfaces that the learned potential PET-MAD proposed. The other methods are single points on that structure. The electrodes are strained onto the film, by amounts and in cells that can differ between members. An alloy is one ordered arrangement. A stack with an electrode of pure Fe, Co or Ni has collinear spin, and any other has no spin, even if it's magnetic. A barrier is the distance from the Fermi level to the film's band edge, extrapolated to its outermost cations along the straight line of the electrostatic potential at its middle's atoms, whose slope is the field. In a polar (001) fluorite that line is fitted with a tail from each face, which falls to 31% a plane, so its field is the one that the middle would have without the faces' distortions. These ideal interfaces miss our marks against measured ones, which are rough, oxidised and full of defects. Our 52 barriers with HSE06's edges are a mean of 0.6 eV (28%) off, counting three that we couldn't calculate as wholly wrong, and their changes between electrodes 0.47 eV (94%), with 71% of signs right. In GaN the Fermi level always came out too near the valence band, by up to 1.2 eV. In our own tests, HSE06 in the whole stack differed from its edges alone by a mean of 0.15 eV, and by up to 0.7 (25%). An electrode twice as thick moved two stacks' barriers by up to 0.07 eV (3%), and Quantum ESPRESSO matched VASP's PBEsol barriers to a mean of 0.01 eV (under 1%). Faces of nearly the same energy can have very different barriers, and the search can miss a lower one. Between HfO₂, Hf₀.₅Zr₀.₅O₂ and ZrO₂ on one electrode, beyond the usual shift between those films, 30% of the barriers differed by over 0.25 eV (14% of their mean), and the worst by 2.5 eV, which can reverse the change on switching. So such a difference may come from the face that was found, and not from the film or electrode."], "members": [{"member": "6 cation planes", "note": "It has doubts on the k-mesh.", "r²SCAN+rVV10": 3.05, "PBEsol": 2.53, "LDA": 2.64, "RPBE": 2.62, "TASK": 3.9}, {"member": "8 cation planes", "note": "It has doubts on the k-mesh.", "r²SCAN+rVV10": 3.04, "PBEsol": 2.52, "LDA": 2.62, "RPBE": 2.61, "TASK": 3.88}, {"member": "10 cation planes", "note": "It has doubts on the k-mesh.", "r²SCAN+rVV10": 3.03, "PBEsol": 2.52, "LDA": 2.62, "RPBE": 2.6, "TASK": 3.88}, {"member": "12 cation planes", "note": "It has doubts on the k-mesh.", "r²SCAN+rVV10": 3.04, "PBEsol": 2.53, "LDA": 2.63, "RPBE": 2.61, "TASK": 3.88}, {"member": "16 cation planes", "note": "It has doubts on the k-mesh.", "r²SCAN+rVV10": 3.06, "PBEsol": 2.54, "LDA": 2.64, "RPBE": 2.62, "TASK": 3.9}], "agreement": {"margin": 0.05, "all methods": {"on_each_member's_sign": {"agree": 5, "disagree": 0}, "on_each_pair's_order": {"agree": 0, "disagree": 0, "too_close_to_tell": 10}}, "PBEsol against r²SCAN+rVV10": {"on_each_member's_sign": {"agree": 5, "disagree": 0}, "on_each_pair's_order": {"agree": 0, "disagree": 0, "too_close_to_tell": 10}, "mean_difference": -0.516, "mean_absolute_difference_as_percent_of_the_mean_size": 17.0, "mean_absolute_difference_in_changes_between_members_as_percent_of_their_mean_size": null}, "LDA against r²SCAN+rVV10": {"on_each_member's_sign": {"agree": 5, "disagree": 0}, "on_each_pair's_order": {"agree": 0, "disagree": 0, "too_close_to_tell": 10}, "mean_difference": -0.414, "mean_absolute_difference_as_percent_of_the_mean_size": 13.6, "mean_absolute_difference_in_changes_between_members_as_percent_of_their_mean_size": null}, "RPBE against r²SCAN+rVV10": {"on_each_member's_sign": {"agree": 5, "disagree": 0}, "on_each_pair's_order": {"agree": 0, "disagree": 0, "too_close_to_tell": 10}, "mean_difference": -0.432, "mean_absolute_difference_as_percent_of_the_mean_size": 14.2, "mean_absolute_difference_in_changes_between_members_as_percent_of_their_mean_size": null}, "TASK against r²SCAN+rVV10": {"on_each_member's_sign": {"agree": 5, "disagree": 0}, "on_each_pair's_order": {"agree": 0, "disagree": 0, "too_close_to_tell": 10}, "mean_difference": 0.844, "mean_absolute_difference_as_percent_of_the_mean_size": 27.7, "mean_absolute_difference_in_changes_between_members_as_percent_of_their_mean_size": null}}}, {"quantity": "the upward polarisation in the film's middle, as a share of the bulk's at the same strain, after relaxing from the upward state", "methods_and_checks": ["Each is a shorted, periodic stack at 0 K, relaxed in r²SCAN+rVV10 in VASP from one domain, with interfaces that the learned potential PET-MAD proposed. The other methods are single points on that structure. The electrodes are strained onto the film, by amounts and in cells that can differ between members. An alloy is one ordered arrangement. A stack with an electrode of pure Fe, Co or Ni has collinear spin, and any other has no spin, even if it's magnetic. The barriers' changes on switching also miss our mark. Eight are a mean of 0.7 eV (130%) from measured ones, which is worse than guessing no change. SrRuO₃'s screening length on BaTiO₃ is 2.1 and 3.4 times two measured ones. An electrode twice as thick moved two stacks' changes by 0.05 eV (14 and 10%). Faces of nearly the same energy can have very different barriers, and the search can miss a lower one. Between HfO₂, Hf₀.₅Zr₀.₅O₂ and ZrO₂ on one electrode, beyond the usual shift between those films, 30% of the barriers differed by over 0.25 eV (14% of their mean), and the worst by 2.5 eV, which can reverse the change on switching. So such a difference may come from the face that was found, and not from the film or electrode."], "members": [{"member": "6 cation planes", "note": "It has doubts on the k-mesh.", "r²SCAN+rVV10": 1.0}, {"member": "8 cation planes", "note": "It has doubts on the k-mesh.", "r²SCAN+rVV10": 1.0}, {"member": "10 cation planes", "note": "It has doubts on the k-mesh.", "r²SCAN+rVV10": 1.0}, {"member": "12 cation planes", "note": "It has doubts on the k-mesh.", "r²SCAN+rVV10": 1.0}, {"member": "16 cation planes", "note": "It has doubts on the k-mesh.", "r²SCAN+rVV10": 1.0}]}, {"quantity": "the top electrode's electron barrier with the polarisation pointing away from it, less that with it pointing towards it, in eV", "methods_and_checks": ["Each is a shorted, periodic stack at 0 K, relaxed in r²SCAN+rVV10 in VASP from one domain, with interfaces that the learned potential PET-MAD proposed. The other methods are single points on that structure. The electrodes are strained onto the film, by amounts and in cells that can differ between members. An alloy is one ordered arrangement. A stack with an electrode of pure Fe, Co or Ni has collinear spin, and any other has no spin, even if it's magnetic. A barrier is the distance from the Fermi level to the film's band edge, extrapolated to its outermost cations along the straight line of the electrostatic potential at its middle's atoms, whose slope is the field. In a polar (001) fluorite that line is fitted with a tail from each face, which falls to 31% a plane, so its field is the one that the middle would have without the faces' distortions. A cubic electrode on a perovskite starts from one registry in both polarities, and otherwise each polarity has its own lowest interfaces. A change in their bonding can outweigh the imperfect screening, and reverse the sign. The barriers' changes on switching also miss our mark. Eight are a mean of 0.7 eV (130%) from measured ones, which is worse than guessing no change. SrRuO₃'s screening length on BaTiO₃ is 2.1 and 3.4 times two measured ones. An electrode twice as thick moved two stacks' changes by 0.05 eV (14 and 10%). Faces of nearly the same energy can have very different barriers, and the search can miss a lower one. Between HfO₂, Hf₀.₅Zr₀.₅O₂ and ZrO₂ on one electrode, beyond the usual shift between those films, 30% of the barriers differed by over 0.25 eV (14% of their mean), and the worst by 2.5 eV, which can reverse the change on switching. So such a difference may come from the face that was found, and not from the film or electrode."], "members": [{"member": "6 cation planes", "note": "It has doubts on the k-mesh.", "r²SCAN+rVV10": -0.15, "PBEsol": -0.18, "LDA": -0.17, "RPBE": -0.18, "TASK": -0.13}, {"member": "8 cation planes", "note": "It has doubts on the k-mesh.", "r²SCAN+rVV10": -0.15, "PBEsol": -0.18, "LDA": -0.17, "RPBE": -0.18, "TASK": -0.13}, {"member": "10 cation planes", "note": "It has doubts on the k-mesh.", "r²SCAN+rVV10": -0.18, "PBEsol": -0.19, "LDA": -0.18, "RPBE": -0.2, "TASK": -0.15}, {"member": "12 cation planes", "note": "It has doubts on the k-mesh.", "r²SCAN+rVV10": -0.17, "PBEsol": -0.19, "LDA": -0.18, "RPBE": -0.19, "TASK": -0.14}, {"member": "16 cation planes", "note": "It has doubts on the k-mesh.", "r²SCAN+rVV10": -0.12, "PBEsol": -0.16, "LDA": -0.14, "RPBE": -0.15, "TASK": -0.09}], "agreement": {"margin": 0.05, "all methods": {"on_each_member's_sign": {"agree": 5, "disagree": 0}, "on_each_pair's_order": {"agree": 0, "disagree": 0, "too_close_to_tell": 10}}, "PBEsol against r²SCAN+rVV10": {"on_each_member's_sign": {"agree": 5, "disagree": 0}, "on_each_pair's_order": {"agree": 0, "disagree": 0, "too_close_to_tell": 10}, "mean_difference": -0.026, "mean_absolute_difference_as_percent_of_the_mean_size": 16.9, "mean_absolute_difference_in_changes_between_members_as_percent_of_their_mean_size": null}, "LDA against r²SCAN+rVV10": {"on_each_member's_sign": {"agree": 5, "disagree": 0}, "on_each_pair's_order": {"agree": 0, "disagree": 0, "too_close_to_tell": 10}, "mean_difference": -0.014, "mean_absolute_difference_as_percent_of_the_mean_size": 9.1, "mean_absolute_difference_in_changes_between_members_as_percent_of_their_mean_size": null}, "RPBE against r²SCAN+rVV10": {"on_each_member's_sign": {"agree": 5, "disagree": 0}, "on_each_pair's_order": {"agree": 0, "disagree": 0, "too_close_to_tell": 10}, "mean_difference": -0.026, "mean_absolute_difference_as_percent_of_the_mean_size": 16.9, "mean_absolute_difference_in_changes_between_members_as_percent_of_their_mean_size": null}, "TASK against r²SCAN+rVV10": {"on_each_member's_sign": {"agree": 5, "disagree": 0}, "on_each_pair's_order": {"agree": 1, "disagree": 0, "too_close_to_tell": 9}, "mean_difference": 0.026, "mean_absolute_difference_as_percent_of_the_mean_size": 16.9, "mean_absolute_difference_in_changes_between_members_as_percent_of_their_mean_size": null}}}, {"quantity": "the top electrode's effective screening length, in Å", "methods_and_checks": ["Each is a shorted, periodic stack at 0 K, relaxed in r²SCAN+rVV10 in VASP from one domain, with interfaces that the learned potential PET-MAD proposed. The other methods are single points on that structure. The electrodes are strained onto the film, by amounts and in cells that can differ between members. An alloy is one ordered arrangement. A stack with an electrode of pure Fe, Co or Ni has collinear spin, and any other has no spin, even if it's magnetic. A barrier is the distance from the Fermi level to the film's band edge, extrapolated to its outermost cations along the straight line of the electrostatic potential at its middle's atoms, whose slope is the field. In a polar (001) fluorite that line is fitted with a tail from each face, which falls to 31% a plane, so its field is the one that the middle would have without the faces' distortions. The effective screening length is ε₀ times the barrier's change on switching, over the displacement field's. A cubic electrode on a perovskite starts from one registry in both polarities, and otherwise each polarity has its own lowest interfaces. A change in their bonding can outweigh the imperfect screening, and reverse the sign. The barriers' changes on switching also miss our mark. Eight are a mean of 0.7 eV (130%) from measured ones, which is worse than guessing no change. SrRuO₃'s screening length on BaTiO₃ is 2.1 and 3.4 times two measured ones. An electrode twice as thick moved two stacks' changes by 0.05 eV (14 and 10%). Faces of nearly the same energy can have very different barriers, and the search can miss a lower one. Between HfO₂, Hf₀.₅Zr₀.₅O₂ and ZrO₂ on one electrode, beyond the usual shift between those films, 30% of the barriers differed by over 0.25 eV (14% of their mean), and the worst by 2.5 eV, which can reverse the change on switching. So such a difference may come from the face that was found, and not from the film or electrode."], "members": [{"member": "6 cation planes", "note": "It has doubts on the k-mesh.", "r²SCAN+rVV10": -0.005}, {"member": "8 cation planes", "note": "It has doubts on the k-mesh.", "r²SCAN+rVV10": -0.005}, {"member": "10 cation planes", "note": "It has doubts on the k-mesh.", "r²SCAN+rVV10": -0.006}, {"member": "12 cation planes", "note": "It has doubts on the k-mesh.", "r²SCAN+rVV10": -0.005}, {"member": "16 cation planes", "note": "It has doubts on the k-mesh.", "r²SCAN+rVV10": -0.004}]}, {"quantity": "the field along the polarisation, in MV/cm", "methods_and_checks": ["Each is a shorted, periodic stack at 0 K, relaxed in r²SCAN+rVV10 in VASP from one domain, with interfaces that the learned potential PET-MAD proposed. The other methods are single points on that structure. The electrodes are strained onto the film, by amounts and in cells that can differ between members. An alloy is one ordered arrangement. A stack with an electrode of pure Fe, Co or Ni has collinear spin, and any other has no spin, even if it's magnetic. A barrier is the distance from the Fermi level to the film's band edge, extrapolated to its outermost cations along the straight line of the electrostatic potential at its middle's atoms, whose slope is the field. In a polar (001) fluorite that line is fitted with a tail from each face, which falls to 31% a plane, so its field is the one that the middle would have without the faces' distortions. A cubic electrode on a perovskite starts from one registry in both polarities, and otherwise each polarity has its own lowest interfaces. A change in their bonding can outweigh the imperfect screening, and reverse the sign. The barriers' changes on switching also miss our mark. Eight are a mean of 0.7 eV (130%) from measured ones, which is worse than guessing no change. SrRuO₃'s screening length on BaTiO₃ is 2.1 and 3.4 times two measured ones. An electrode twice as thick moved two stacks' changes by 0.05 eV (14 and 10%). Faces of nearly the same energy can have very different barriers, and the search can miss a lower one. Between HfO₂, Hf₀.₅Zr₀.₅O₂ and ZrO₂ on one electrode, beyond the usual shift between those films, 30% of the barriers differed by over 0.25 eV (14% of their mean), and the worst by 2.5 eV, which can reverse the change on switching. So such a difference may come from the face that was found, and not from the film or electrode."], "members": [{"member": "6 cation planes", "note": "It has doubts on the k-mesh.", "r²SCAN+rVV10": 1.2, "PBEsol": 1.48, "LDA": 1.33, "RPBE": 1.42, "TASK": 1.01}, {"member": "8 cation planes", "note": "It has doubts on the k-mesh.", "r²SCAN+rVV10": 0.86, "PBEsol": 1.06, "LDA": 0.95, "RPBE": 1.02, "TASK": 0.73}, {"member": "10 cation planes", "note": "It has doubts on the k-mesh.", "r²SCAN+rVV10": 0.78, "PBEsol": 0.85, "LDA": 0.82, "RPBE": 0.88, "TASK": 0.67}, {"member": "12 cation planes", "note": "It has doubts on the k-mesh.", "r²SCAN+rVV10": 0.61, "PBEsol": 0.69, "LDA": 0.64, "RPBE": 0.69, "TASK": 0.52}, {"member": "16 cation planes", "note": "It has doubts on the k-mesh.", "r²SCAN+rVV10": 0.32, "PBEsol": 0.42, "LDA": 0.37, "RPBE": 0.41, "TASK": 0.25}], "agreement": {"margin": 0.3, "all methods": {"on_each_member's_sign": {"agree": 4, "disagree": 0, "too_close_to_tell": 1}, "on_each_pair's_order": {"agree": 5, "disagree": 0, "too_close_to_tell": 5}}, "PBEsol against r²SCAN+rVV10": {"on_each_member's_sign": {"agree": 5, "disagree": 0}, "on_each_pair's_order": {"agree": 6, "disagree": 0, "too_close_to_tell": 4}, "mean_difference": 0.146, "mean_absolute_difference_as_percent_of_the_mean_size": 19.4, "mean_absolute_difference_in_changes_between_members_as_percent_of_their_mean_size": 26.9}, "LDA against r²SCAN+rVV10": {"on_each_member's_sign": {"agree": 5, "disagree": 0}, "on_each_pair's_order": {"agree": 6, "disagree": 0, "too_close_to_tell": 4}, "mean_difference": 0.068, "mean_absolute_difference_as_percent_of_the_mean_size": 9.0, "mean_absolute_difference_in_changes_between_members_as_percent_of_their_mean_size": 12.4}, "RPBE against r²SCAN+rVV10": {"on_each_member's_sign": {"agree": 5, "disagree": 0}, "on_each_pair's_order": {"agree": 6, "disagree": 0, "too_close_to_tell": 4}, "mean_difference": 0.13, "mean_absolute_difference_as_percent_of_the_mean_size": 17.2, "mean_absolute_difference_in_changes_between_members_as_percent_of_their_mean_size": 17.4}, "TASK against r²SCAN+rVV10": {"on_each_member's_sign": {"agree": 4, "disagree": 0, "too_close_to_tell": 1}, "on_each_pair's_order": {"agree": 5, "disagree": 0, "too_close_to_tell": 5}, "mean_difference": -0.118, "mean_absolute_difference_as_percent_of_the_mean_size": 15.6, "mean_absolute_difference_in_changes_between_members_as_percent_of_their_mean_size": 13.9}}}]}